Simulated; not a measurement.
{"formula": "Ag7PbP3S12", "space_group": "P2_1/c", "property": "relaxed structure and ground state", "method": {"name": "optB88-vdW", "program": "VASP 6.6.1", "in_general": "The crystal is relaxed with density functional theory in VASP, a plane-wave PAW code, using optB88-vdW, a nonlocal van der Waals functional, with spin. DFT starts from a learned potential's guess (PET-MAD or PET-OMat) where that lies near the starting structure, and from the starting structure too where the guess goes far. A few collinear magnetic orders are tried wherever a moment survives, and the relaxation keeps the starting symmetry unless such an order lowers it. All this is at 0 K, for perfectly ordered crystals, without zero-point energy, spin–orbit coupling or a Hubbard U. VASP gives the energies, forces and stresses, and our own optimiser moves the atoms and the cell, with the stress corrected for the finite cutoff.", "caveats": ["Spin–orbit coupling, which is left out, may narrow this gap. In our tests on 186 insulators with lead, pooled over methods from PBE and r²SCAN to hybrids and G₀W₀, it took 0.3 eV off the gap in the median, and up to 1.4."]}, "structure": {"cell": {"a": 10.924, "b": 9.864, "c": 21.413, "beta": 119.09}, "sites": [["Ag", "4e", 0.0187, 0.1097, 0.4257], ["Ag", "4e", 0.0384, 0.6071, 0.5633], ["Ag", "4e", 0.3241, 0.1158, 0.2438], ["Ag", "4e", 0.3335, 0.7027, 0.083], ["Ag", "4e", 0.3554, 0.6478, 0.9157], ["Ag", "4e", 0.3777, 0.5163, 0.5304], ["Ag", "4e", 0.3884, 0.0996, 0.7583], ["Pb", "4e", 0.0652, 0.5301, 0.2827], ["P", "4e", 0.0264, 0.747, 0.4156], ["P", "4e", 0.3127, 0.744, 0.7304], ["P", "4e", 0.3337, 0.2476, 0.406], ["S", "4e", 0.086, 0.2441, 0.695], ["S", "4e", 0.1135, 0.2509, 0.046], ["S", "4e", 0.1183, 0.2353, 0.3507], ["S", "4e", 0.1372, 0.5613, 0.4337], ["S", "4e", 0.1765, 0.6008, 0.9587], ["S", "4e", 0.1951, 0.7097, 0.7813], ["S", "4e", 0.243, 0.5819, 0.1664], ["S", "4e", 0.2852, 0.5844, 0.6592], ["S", "4e", 0.3803, 0.0644, 0.8732], ["S", "4e", 0.4034, 0.2493, 0.0145], ["S", "4e", 0.4273, 0.0912, 0.3786], ["S", "4e", 0.4798, 0.2461, 0.1937]], "relaxed_in": "optB88-vdW", "starting_structure": "a measured one from the Crystallography Open Database", "before_relaxation": {"space_group": "P2_1/c", "cell": {"a": 10.74, "b": 9.899, "c": 21.078, "beta": 118.68}, "sites": [["Ag", "4e", 0.0198, 0.1054, 0.4298], ["Ag", "4e", 0.0321, 0.6089, 0.5712], ["Ag", "4e", 0.3215, 0.1099, 0.2414], ["Ag", "4e", 0.3365, 0.6953, 0.0858], ["Ag", "4e", 0.3581, 0.6426, 0.9187], ["Ag", "4e", 0.3824, 0.5097, 0.5307], ["Ag", "4e", 0.3886, 0.1053, 0.7566], ["Pb", "4e", 0.0662, 0.5434, 0.2809], ["P", "4e", 0.0272, 0.7434, 0.417], ["P", "4e", 0.3133, 0.7493, 0.732], ["P", "4e", 0.3305, 0.2486, 0.4052], ["S", "4e", 0.0863, 0.2434, 0.6935], ["S", "4e", 0.1126, 0.2418, 0.0444], ["S", "4e", 0.115, 0.2376, 0.3516], ["S", "4e", 0.1424, 0.567, 0.4332], ["S", "4e", 0.173, 0.6031, 0.9599], ["S", "4e", 0.1973, 0.7095, 0.7837], ["S", "4e", 0.2389, 0.5788, 0.1696], ["S", "4e", 0.286, 0.5947, 0.66], ["S", "4e", 0.3788, 0.0693, 0.8726], ["S", "4e", 0.4021, 0.2494, 0.0137], ["S", "4e", 0.4211, 0.092, 0.3771], ["S", "4e", 0.4795, 0.2376, 0.1927]]}}, "values": {"volume_Å3_per_atom": 21.92, "density_g_per_cm3": 4.74, "formation_energy_eV_per_atom": -0.243, "band_gap_eV": 1.61, "least_direct_gap_eV": 1.61, "magnetic_order": "none"}, "measured": ["The calculation began from the structure of COD 4344998 (Fan et al., Inorganic Chemistry, 2017, doi:10.1021/acs.inorgchem.6b02667)."], "notes_on_the_results": {"notes": ["Relaxed Ag₇PbP₃S₁₂: space group P2_1/c, 92 atoms in the primitive cell, 21.92 Å³ per atom, 4.74 g/cm³", "Neighbours: Ag1 and Ag3 have 4 S at 2.55 to 2.73 Å and 1 Ag at 2.87 to 2.90 Å [AgS₄, with angles of 90 to 124°]. Ag2 has 3 S (1 at 2.48, 1 at 2.54 and 1 at 2.56 Å) and 2 Ag at 2.90 and 3.21 Å [AgS₃, flat, with angles of 103, 117 and 141°]. Ag4 has 4 S (2 at 2.57, 1 at 2.70 and 1 at 2.86 Å) and 1 Ag at 3.12 Å [AgS₄, with angles of 74 to 132°]. Ag5 has 4 S at 2.53 to 2.72 Å [AgS₄, with angles of 91 to 128°]. Ag6 has 3 S (1 at 2.47, 1 at 2.48 and 1 at 2.67 Å) and 1 Ag at 3.12 Å [AgS₃, flat, with angles of 99, 102 and 159°]. Ag7 has 5 S (3 at 2.53 to 2.56 and 2 at 3.12 to 3.23 Å) and 1 Ag at 2.87 Å [1 more S at 3.65 Å]. Pb has 8 S at 2.94 to 3.43 Å [1 more S at 3.87 Å]. P1, P2 and P3 have 4 S at 2.05 to 2.13 Å. S1 has 1 P at 2.07 Å, 2 Ag at 2.67 and 3.23 Å and 2 Pb at 2.95 and 3.36 Å. S2, S10 and S12 have 1 P at 2.05 to 2.06 Å and 2 Ag at 2.53 to 2.73 Å. S3 has 1 P at 2.06 Å, 1 Ag at 2.65 Å (P–S–Ag 112°) and 2 Pb at 3.18 and 3.27 Å. S4 and S9 have 1 P at 2.12 to 2.13 Å, 2 Ag at 2.47 to 2.56 Å and 1 Pb at 2.95 to 3.16 Å. S5, S7 and S11 have 1 P at 2.08 to 2.10 Å and 3 Ag at 2.55 to 2.72 Å. S6 has 1 P at 2.08 Å, 1 Ag at 2.61 Å (P–S–Ag 111°) and 2 Pb at 2.94 and 3.43 Å. S8 has 1 P at 2.11 Å and 4 Ag at 2.48 to 3.12 Å. The shortest Ag–P distance is 3.32 Å and Pb–P 3.75 Å.", "DFT ends in this structure both from the starting structure and from a learned potential's guess.", "Formation energy: −0.243 eV per atom, from fcc Ag (space group Fm-3m), fcc Pb (space group Fm-3m), black P (space group Cmce; measured enthalpies usually start from red P or else from white P, which lies higher) and orthorhombic S₈ (space group Fddd).", "Magnetism: no moments survive from a start with parallel spins.", "Band gap (optB88-vdW): 1.61 eV, direct, at the zone-boundary point k = (0.5, 0, 0). The valence bands are as high at a point near k = (0.16, 0, 0.09), to within 0.01 eV. Spin–orbit coupling, which is left out, may narrow this gap. In our tests on 186 insulators with lead, pooled over methods from PBE and r²SCAN to hybrids and G₀W₀, it took 0.3 eV off the gap in the median, and up to 1.4. Here k is in the reciprocal axes of the conventional cell."]}, "run_times": {"this_calculation": ["The learned potential PET-MAD, first guess at the structure, which DFT may not use (92 atoms): 18 s on 4 vCPUs (Intel Xeon).", "VASP, optB88-vdW single point, 3 runs (92 atoms): from 29 min (4 k-points, spin-polarised, light settings) to 1.8 h (12 k-points) on 32 vCPUs, summing to 2.8 h.", "The learned potential PET-OMat, finite-difference Hessian to precondition DFT's relaxation, 2 runs (92 atoms): 29 to 34 s each on 4 vCPUs.", "VASP, optB88-vdW relaxation, 2 runs (92 atoms, 4 k-points): 2.1 h (6 steps) and 2.5 h (7 steps) on 32 vCPUs (AMD EPYC).", "VASP, optB88-vdW single point with band energies (92 atoms, 8 k-points, bands at 63 k-points): 6.4 h on 32 vCPUs (Intel Xeon).", "Together these used 441 vCPU-hours."]}}